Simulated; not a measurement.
{"formula": "NbMnAl2", "space_group": "P4/mmm", "property": "altermagnetism and spin splitting", "method": {"name": "r²SCAN", "program": "dft", "known_error": "Its classing of a given order agreed with a second analysis for all 137 antiferromagnets in our tests, so it is as sure as the calculated order and structure."}, "notes": ["The remaining notes are on the crystal's structure and ground state.", "r²SCAN can give a metal moments that are too large, or that the real one lacks, and can choose the wrong order."], "values": {"is_altermagnet": false, "largest_spin_moment_within_a_sphere_μB": 3.62}, "structure": {"cell": {"a": 4.018, "c": 3.863}, "sites": [["Nb", "1a", 0, 0, 0], ["Mn", "1c", 0.5, 0.5, 0], ["Al", "2e", 0, 0.5, 0.5]], "relaxed_in": "r²SCAN", "starting_structure": "a calculated one from the Alexandria database"}, "ground_state": {"method": "r²SCAN", "program": "dft", "energy_above_hull_meV_per_atom": 11, "magnetic_order": "antiferromagnetic"}, "notes_on_the_results": {"notes": ["In the calculated order, spins are parallel out to 3.86 Å, and opposed in all of the Mn–Mn pairs at 4.02 Å and in all at 5.57 Å. The real crystal's pattern can be another.", "It isn't an altermagnet, since a translation takes one spin's atoms to the other's, which makes the two spins' bands the same at every k-point. None of the orders that were searched is one."]}}